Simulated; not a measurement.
{"material": "Nb₃In on O-terminated diamond(111)", "family": "contacts to diamond", "design": {"semiconductor": "diamond", "face": "(111)", "contact": "Nb3In", "termination": "O"}, "name": "Nb₃In on O-terminated diamond(111)", "semiconductor": "diamond", "semiconductor_face": "(111)", "contact": "Nb3In", "contact_structure": "relaxed from COD 1538629", "contact_space_group": "Pm-3n", "spin": "none, so any magnetic order is left out", "terminating_element": "O", "segregated_element": null, "method": "Periodic cells of alternating semiconductor and contact, each with two interfaces and its own orientation of the contact, which takes the strain. The learned potential PET-MAD chose each cell's endings and arrangement. Our DFT code then relaxed all but the semiconductor's middle in r²SCAN (PAW, 480 eV). A barrier joins r²SCAN's Fermi level to the bulk's HSE06 band edges through the electrostatic potential in that middle, with spin–orbit coupling in the valence edge. It and the interface energy are means of the cell's two interfaces. The interface energy is against the bulk semiconductor and the strained contact, whose strain energy is the learned potential's, at the chemical potentials given, which are in the middle of any range that is left free, and against the pure element for any added atoms. That with no reservoir has each cell at the potentials that favour it least, of those that the two crystals allow. A relaxation has settled once its forces are under 0.12 eV/Å and the next step promises under 0.03 eV, or once they are under 0.35 eV/Å and two steps have gained under 0.03 eV.", "check_against_measurements": {"summary": "This method failed its comparison with measurements on such contacts. Against published hole barriers of 38 contacts on bare or terminated diamond, it was 0.62 eV off (root mean square), and 0.31 eV too high on average. The difference between two contacts or terminations was 0.66 eV off, which ties with the 0.67 eV of predicting none. Compounds and interface energies are unchecked. That comparison came before terminated faces were made to keep their order, and a rerun of most of those cases was no better. The calculated gap is 5.30 eV, against a measured 5.47 (as quoted by Baumann and Nemanich, Journal of Applied Physics 83, 2072, 1998). So these values are this method's, and aren't known to be a real contact's.", "properties": {}}, "notes": ["the interface energy includes the added atoms' binding, against their own gas or crystal, so it can be negative", "every interface is clean and at 0 K; the search lets the outer 3 to 4 Å of each crystal mix, which for a reactive metal can take up most or all of the contact, as that may be only 11 Å thick", "the search is short and can miss the lowest arrangement, and the barriers have no image lowering or band bending", "the k-mesh is shifted to leave out the zone's centre, so states at a band's very edge aren't sampled; a negative barrier means that the Fermi level lies in the band, and its size is rough", "VASP supplied the band edges' small steps from the k-mesh to the true extrema, and the spin–orbit shift", "each face has one terminating atom for each of its outer atoms, and the search favoured arrangements that keep that layer on it under the contact"], "electron_barrier_eV": 3.57, "hole_barrier_eV": 1.73, "hse06_band_gap_eV": 5.3, "interface_energy_J_per_m2": -4.0, "interface_energy_with_no_reservoir_J_per_m2": -3.98, "values_are": "means over the cells", "cells_without_a_result": 0, "barrier_standard_error_eV": 0.37, "barrier_standard_error_is": "from the 0.52 eV by which such a contact's cells usually scatter", "chemical_potentials_against_the_elements_eV": {"C": 0.0, "Nb": -0.03, "In": -0.1}, "cells": [{"contact_face": "(111)", "contact_strains_percent": [0.6, 0.6], "area_angstrom2": 49.4, "formula": "C180In9Nb30O18", "electron_barrier_eV": 3.58, "hole_barrier_eV": 1.72, "interface_energy_J_per_m2": -4.06, "rough_electron_barriers_at_the_semiconductors_upper_and_lower_faces_from_the_field_in_its_middle_eV": [3.66, 3.49], "k_mesh": [4, 4, 1], "largest_force_eV_per_angstrom": 0.245, "relaxation_settled": true, "thickest_mixed_layer_angstrom": 0.0, "contact_atoms": 39, "contact_atoms_over_3.6_angstrom_from_the_semiconductors": 29, "structure_from_the_learned_potential": {"lattice_angstrom": [[7.553, 0.0, 0.0], [-3.777, 6.541, 0.0], [-2.256, -2.441, 38.198]], "species": ["Nb", "Nb", "Nb", "In", "Nb", "In", "Nb", "Nb", "Nb", "Nb", "Nb", "O", "O", "O", "O", "O", "O", "O", "O", "O", "C", "C", "C", "C", "C", "C", "C", "C", "C", "C", "C", "C", "C", "C", "C", "C", "C", "C", "C", "C", "C", "C", "C", "C", "C", "C", "C", "C", "C", "C", "C", "C", "C", "C", "C", "C", "C", "C", "C", "C", "C", "C", "C", "C", "C", "C", "C", "C", "C", "C", "C", "C", "C", "C", "C", "C", "C", "C", "C", "C", "C", "C", "C", "C", "C", "C", "C", "C", "C", "C", "C", "C", "C", "C", "C", "C", "C", "C", "C", "C", "C", "C", "C", "C", "C", "C", "C", "C", "C", "C", "C", "C", "C", "C", "C", "C", "C", "C", "C", "C", "C", "C", "C", "C", "C", "C", "C", "C", "C", "C", "C", "C", "C", "C", "C", "C", "C", "C", "C", "C", "C", "C", "C", "C", "C", "C", "C", "C", "C", "C", "C", "C", "C", "C", "C", "C", "C", "C", "C", "C", "C", "C", "C", "C", "C", "C", "C", "C", "C", "C", "C", "C", "C", "C", "C", "C", "C", "C", "C", "C", "C", "C", "C", "C", "C", "C", "C", "C", "C", "C", "C", "C", "C", "C", "C", "C", "C", "C", "C", "C", "O", "O", "O", "O", "O", "O", "O", "O", "O", "Nb", "Nb", "Nb", "Nb", "In", "Nb", "Nb", "In", "Nb", "Nb", "Nb", "In", "Nb", "Nb", "Nb", "In", "Nb", "Nb", "Nb", "In", "Nb", "Nb", "Nb", "In", "Nb", "Nb", "Nb", "In"], "cartesian_positions_angstrom": [[1.128, 4.47, -16.611], [0.94, 0.913, -16.572], [5.469, 2.642, -16.315], [3.596, 0.474, -15.418], [2.834, 6.421, -15.173], [0.138, 2.841, -14.674], [-1.395, 4.944, -13.47], [3.689, 3.67, -13.442], [1.333, 5.145, -13.35], [5.33, 1.584, -13.297], [1.083, 0.745, -13.171], [3.79, 2.172, -11.991], [-1.285, 6.509, -11.975], [-0.004, 4.381, -11.961], [5.039, 0.038, -11.936], [4.978, 4.354, -11.943], [2.506, 4.354, -11.917], [1.277, 2.161, -11.896], [3.741, 6.504, -11.874], [-1.193, 2.224, -11.867], [-0.006, 4.367, -10.554], [3.779, 2.184, -10.565], [-1.266, 6.534, -10.554], [5.038, 0.012, -10.531], [5.017, 4.357, -10.534], [1.265, 2.175, -10.518], [2.514, 4.363, -10.521], [-1.241, 2.194, -10.499], [-3.776, 6.541, -10.496], [3.772, 0.728, -10.039], [-1.269, 5.088, -10.036], [1.255, 5.093, -10.03], [2.523, 2.908, -10.019], [5.032, 2.907, -10.017], [0.008, 2.913, -10.002], [6.299, 0.731, -10.0], [3.773, 5.087, -10.0], [1.264, 0.722, -9.999], [3.772, 0.729, -8.482], [-1.26, 5.092, -8.48], [1.258, 5.09, -8.481], [5.036, 2.904, -8.474], [6.291, 0.734, -8.465], [2.522, 2.907, -8.474], [1.269, 0.727, -8.465], [3.777, 5.083, -8.463], [0.008, 2.912, -8.468], [0.001, 5.814, -7.97], [-1.256, 3.638, -7.961], [2.517, 5.816, -7.959], [1.262, 3.636, -7.955], [5.028, 1.454, -7.953], [2.522, 1.458, -7.95], [0.008, 1.454, -7.958], [3.78, 3.629, -7.951], [-2.518, 5.815, -7.95], [0.003, 5.822, -6.427], [1.259, 3.638, -6.416], [5.033, 1.456, -6.415], [2.52, 5.812, -6.422], [0.003, 1.458, -6.422], [-2.519, 5.814, -6.409], [2.525, 1.45, -6.41], [-1.258, 3.632, -6.418], [3.78, 3.636, -6.41], [-0.001, 4.367, -5.91], [1.261, 2.182, -5.906], [5.042, 0.001, -5.908], [3.773, 6.546, -5.907], [-1.256, 2.177, -5.902], [2.518, 4.362, -5.906], [-1.257, 6.537, -5.899], [-2.511, 4.362, -5.902], [3.78, 2.183, -5.895], [5.034, -0.001, -4.367], [2.516, 4.362, -4.37], [-0.0, 4.363, -4.37], [1.261, 2.182, -4.363], [3.775, 6.542, -4.368], [2.516, -0.0, -4.36], [-1.258, 2.181, -4.363], [5.036, 4.36, -4.367], [3.776, 2.184, -4.358], [5.038, 2.908, -3.852], [3.775, 5.088, -3.855], [6.296, 0.727, -3.848], [0.001, 2.91, -3.854], [-1.259, 5.085, -3.852], [1.255, 0.73, -3.852], [2.517, 2.911, -3.85], [1.259, 5.085, -3.848], [3.774, 0.73, -3.844], [5.036, 2.907, -2.313], [3.777, 5.088, -2.313], [6.294, 0.727, -2.313], [0.0, 2.907, -2.313], [-1.259, 5.088, -2.313], [1.259, 0.727, -2.313], [2.518, 2.907, -2.313], [1.259, 5.088, -2.313], [3.777, 0.727, -2.313], [-1.259, 3.634, -1.799], [-2.518, 5.814, -1.799], [0.0, 1.454, -1.799], [1.259, 3.634, -1.799], [0.0, 5.814, -1.799], [2.518, 1.454, -1.799], [3.777, 3.634, -1.799], [2.518, 5.814, -1.799], [5.036, 1.454, -1.799], [-1.259, 3.634, -0.257], [-2.518, 5.814, -0.257], [0.0, 1.454, -0.257], [1.259, 3.634, -0.257], [0.0, 5.814, -0.257], [2.518, 1.454, -0.257], [3.777, 3.634, -0.257], [2.518, 5.814, -0.257], [5.036, 1.454, -0.257], [0.0, 4.361, 0.257], [-1.259, 6.541, 0.257], [1.259, 2.18, 0.257], [2.518, 4.361, 0.257], [1.259, 6.541, 0.257], [3.777, 2.18, 0.257], [5.036, 4.361, 0.257], [0.0, 0.0, 0.257], [-1.259, 2.18, 0.257], [0.0, 4.361, 1.799], [-1.259, 6.541, 1.799], [1.259, 2.18, 1.799], [2.518, 4.361, 1.799], [1.259, 6.541, 1.799], [3.777, 2.18, 1.799], [5.036, 4.361, 1.799], [0.0, 0.0, 1.799], [-1.259, 2.18, 1.799], [1.259, 5.088, 2.313], [3.777, 0.727, 2.313], [2.518, 2.907, 2.313], [3.777, 5.088, 2.313], [6.294, 0.727, 2.313], [5.036, 2.907, 2.313], [-1.259, 5.088, 2.313], [1.259, 0.727, 2.313], [0.0, 2.907, 2.313], [1.261, 5.089, 3.846], [3.778, 0.723, 3.85], [2.514, 2.909, 3.85], [3.772, 5.087, 3.855], [6.292, 0.722, 3.85], [5.038, 2.907, 3.854], [-1.255, 5.086, 3.85], [1.261, 0.727, 3.85], [-0.0, 2.909, 3.848], [-1.255, 3.635, 4.368], [3.776, 3.63, 4.359], [1.254, 3.636, 4.365], [-0.001, 1.454, 4.357], [-2.516, 5.813, 4.355], [5.036, 1.451, 4.363], [2.52, 1.455, 4.36], [2.516, 5.814, 4.375], [0.002, 5.81, 4.368], [-0.004, 1.454, 5.893], [-1.26, 3.634, 5.908], [1.261, 3.639, 5.902], [3.777, 3.635, 5.9], [2.518, 1.455, 5.897], [-2.518, 5.81, 5.894], [5.04, 1.452, 5.905], [2.516, 5.816, 5.914], [0.001, 5.817, 5.909], [-1.255, 2.177, 6.42], [2.52, 4.361, 6.415], [-3.776, 6.542, 6.41], [2.523, 0.004, 6.415], [1.254, 2.186, 6.402], [-0.002, 4.36, 6.416], [5.032, 4.361, 6.415], [3.778, 2.172, 6.415], [5.03, 0.006, 6.438], [-1.254, 2.177, 7.96], [2.52, 4.357, 7.947], [1.256, 2.184, 7.935], [3.775, 6.542, 7.946], [5.033, 4.357, 7.948], [-0.009, 4.365, 7.959], [2.526, 0.002, 7.96], [3.776, 2.173, 7.963], [5.028, -0.004, 7.993], [1.258, 0.734, 8.436], [5.043, 2.899, 8.447], [2.514, 2.904, 8.463], [-1.275, 5.091, 8.462], [3.776, 5.083, 8.46], [-0.005, 2.913, 8.474], [6.296, 0.722, 8.492], [1.26, 5.076, 8.488], [3.773, 0.73, 8.545], [1.244, 0.786, 9.795], [2.504, 2.915, 9.836], [5.1, 2.886, 9.853], [6.317, 0.706, 9.876], [-1.309, 5.093, 9.864], [1.276, 5.076, 9.868], [-0.027, 2.915, 9.888], [3.78, 5.058, 9.873], [3.782, 0.734, 9.963], [3.754, 3.409, 11.207], [-2.611, 6.098, 11.197], [0.056, 4.492, 11.228], [6.283, 1.969, 11.339], [1.405, 2.27, 12.363], [3.76, 0.541, 11.876], [2.583, 5.448, 12.697], [-2.048, 4.37, 13.402], [3.471, 2.442, 14.217], [0.544, 0.526, 14.256], [0.75, 4.218, 14.305], [5.301, 0.386, 14.872], [-1.226, 2.954, 15.762], [3.436, 4.611, 15.616], [-1.213, 6.2, 15.63], [1.558, 2.387, 16.46], [4.376, 1.907, 17.222], [7.202, 0.22, 17.198], [0.576, 5.165, 17.16], [-2.225, 4.623, 17.949], [2.492, 0.75, 18.72], [-0.39, 2.445, 18.717], [2.555, 4.074, 18.756], [5.28, 0.247, 19.517], [-3.169, 6.211, 20.277], [-0.39, 4.628, 20.329], [4.4, 3.007, 20.25], [1.611, 2.345, 20.949]]}, "structure_relaxed_in_r2scan": {"lattice_angstrom": [[7.553, 0.0, 0.0], [-3.777, 6.541, 0.0], [-2.317, -2.396, 38.186]], "species": ["Nb", "Nb", "Nb", "In", "Nb", "In", "Nb", "Nb", "Nb", "Nb", "Nb", "O", "O", "O", "O", "O", "O", "O", "O", "O", "C", "C", "C", "C", "C", "C", "C", "C", "C", "C", "C", "C", "C", "C", "C", "C", "C", "C", "C", "C", "C", "C", "C", "C", "C", "C", "C", "C", "C", "C", "C", "C", "C", "C", "C", "C", "C", "C", "C", "C", "C", "C", "C", "C", "C", "C", "C", "C", "C", "C", "C", "C", "C", "C", "C", "C", "C", "C", "C", "C", "C", "C", "C", "C", "C", "C", "C", "C", "C", "C", "C", "C", "C", "C", "C", "C", "C", "C", "C", "C", "C", "C", "C", "C", "C", "C", "C", "C", "C", "C", "C", "C", "C", "C", "C", "C", "C", "C", "C", "C", "C", "C", "C", "C", "C", "C", "C", "C", "C", "C", "C", "C", "C", "C", "C", "C", "C", "C", "C", "C", "C", "C", "C", "C", "C", "C", "C", "C", "C", "C", "C", "C", "C", "C", "C", "C", "C", "C", "C", "C", "C", "C", "C", "C", "C", "C", "C", "C", "C", "C", "C", "C", "C", "C", "C", "C", "C", "C", "C", "C", "C", "C", "C", "C", "C", "C", "C", "C", "C", "C", "C", "C", "C", "C", "C", "C", "C", "C", "C", "C", "O", "O", "O", "O", "O", "O", "O", "O", "O", "Nb", "Nb", "Nb", "Nb", "In", "Nb", "Nb", "In", "Nb", "Nb", "Nb", "In", "Nb", "Nb", "Nb", "In", "Nb", "Nb", "Nb", "In", "Nb", "Nb", "Nb", "In", "Nb", "Nb", "Nb", "In"], "cartesian_positions_angstrom": [[1.224, 4.344, -16.564], [1.01, 0.87, -16.529], [5.512, 2.542, -16.352], [3.671, 0.338, -15.452], [2.866, 6.366, -15.117], [0.09, 2.812, -14.651], [-1.392, 4.935, -13.471], [3.696, 3.728, -13.469], [1.34, 5.17, -13.366], [5.306, 1.542, -13.272], [1.085, 0.729, -13.175], [3.797, 2.188, -11.997], [-1.278, 6.501, -11.968], [-0.0, 4.371, -11.972], [5.042, 0.03, -11.923], [4.981, 4.352, -11.942], [2.504, 4.363, -11.921], [1.28, 2.182, -11.91], [3.734, 6.52, -11.872], [-1.187, 2.236, -11.877], [0.001, 4.367, -10.569], [3.784, 2.185, -10.57], [-1.268, 6.529, -10.558], [5.04, 0.006, -10.527], [5.026, 4.357, -10.542], [1.271, 2.177, -10.536], [2.516, 4.36, -10.533], [-1.241, 2.19, -10.511], [-3.777, 6.543, -10.5], [3.773, 0.728, -10.048], [-1.259, 5.084, -10.045], [1.257, 5.09, -10.031], [2.525, 2.906, -10.028], [5.038, 2.909, -10.023], [0.01, 2.916, -10.019], [6.296, 0.732, -9.999], [3.776, 5.086, -10.008], [1.264, 0.724, -10.011], [3.777, 0.732, -8.49], [-1.263, 5.079, -8.492], [1.252, 5.089, -8.484], [5.029, 2.906, -8.479], [6.297, 0.727, -8.468], [2.525, 2.902, -8.481], [1.26, 0.721, -8.476], [3.769, 5.086, -8.471], [0.009, 2.915, -8.481], [-0.008, 5.816, -7.976], [-1.259, 3.629, -7.967], [2.51, 5.814, -7.957], [1.265, 3.636, -7.966], [5.038, 1.455, -7.962], [2.518, 1.449, -7.968], [0.005, 1.46, -7.962], [3.775, 3.634, -7.959], [-2.518, 5.808, -7.963], [-0.007, 5.81, -6.429], [1.26, 3.633, -6.423], [5.029, 1.451, -6.42], [2.511, 5.812, -6.418], [-0.002, 1.453, -6.423], [-2.522, 5.811, -6.422], [2.517, 1.452, -6.426], [-1.262, 3.634, -6.424], [3.777, 3.632, -6.419], [-0.001, 4.358, -5.912], [1.258, 2.178, -5.912], [5.027, -0.004, -5.911], [3.772, 6.54, -5.909], [-1.263, 2.179, -5.912], [2.518, 4.358, -5.908], [-1.263, 6.54, -5.913], [-2.519, 4.36, -5.907], [3.772, 2.179, -5.908], [5.033, -0.003, -4.369], [2.517, 4.358, -4.368], [-0.003, 4.359, -4.368], [1.255, 2.177, -4.371], [3.775, 6.54, -4.368], [2.519, -0.0, -4.371], [-1.264, 2.18, -4.369], [5.034, 4.362, -4.367], [3.775, 2.181, -4.368], [5.032, 2.909, -3.854], [3.774, 5.087, -3.853], [6.292, 0.726, -3.855], [-0.003, 2.905, -3.855], [-1.261, 5.089, -3.854], [1.259, 0.724, -3.855], [2.513, 2.904, -3.854], [1.258, 5.084, -3.854], [3.776, 0.727, -3.854], [5.036, 2.907, -2.313], [3.777, 5.088, -2.313], [6.294, 0.727, -2.313], [0.0, 2.907, -2.313], [-1.259, 5.088, -2.313], [1.259, 0.727, -2.313], [2.518, 2.907, -2.313], [1.259, 5.088, -2.313], [3.777, 0.727, -2.313], [-1.259, 3.634, -1.799], [-2.518, 5.814, -1.799], [0.0, 1.454, -1.799], [1.259, 3.634, -1.799], [0.0, 5.814, -1.799], [2.518, 1.454, -1.799], [3.777, 3.634, -1.799], [2.518, 5.814, -1.799], [5.036, 1.454, -1.799], [-1.259, 3.634, -0.257], [-2.518, 5.814, -0.257], [0.0, 1.454, -0.257], [1.259, 3.634, -0.257], [0.0, 5.814, -0.257], [2.518, 1.454, -0.257], [3.777, 3.634, -0.257], [2.518, 5.814, -0.257], [5.036, 1.454, -0.257], [0.0, 4.361, 0.257], [-1.259, 6.541, 0.257], [1.259, 2.18, 0.257], [2.518, 4.361, 0.257], [1.259, 6.541, 0.257], [3.777, 2.18, 0.257], [5.036, 4.361, 0.257], [0.0, 0.0, 0.257], [-1.259, 2.18, 0.257], [0.0, 4.361, 1.799], [-1.259, 6.541, 1.799], [1.259, 2.18, 1.799], [2.518, 4.361, 1.799], [1.259, 6.541, 1.799], [3.777, 2.18, 1.799], [5.036, 4.361, 1.799], [0.0, 0.0, 1.799], [-1.259, 2.18, 1.799], [1.259, 5.088, 2.313], [3.777, 0.727, 2.313], [2.518, 2.907, 2.313], [3.777, 5.088, 2.313], [6.294, 0.727, 2.313], [5.036, 2.907, 2.313], [-1.259, 5.088, 2.313], [1.259, 0.727, 2.313], [0.0, 2.907, 2.313], [1.258, 5.09, 3.853], [3.775, 0.724, 3.854], [2.516, 2.905, 3.856], [3.773, 5.092, 3.856], [6.289, 0.726, 3.853], [5.03, 2.906, 3.856], [-1.26, 5.091, 3.854], [1.256, 0.728, 3.853], [-0.001, 2.907, 3.853], [-1.262, 3.635, 4.365], [3.772, 3.636, 4.372], [1.257, 3.638, 4.366], [-0.005, 1.452, 4.365], [-2.519, 5.816, 4.37], [5.031, 1.452, 4.371], [2.516, 1.451, 4.368], [2.513, 5.817, 4.373], [0.0, 5.814, 4.37], [-0.001, 1.448, 5.903], [-1.26, 3.632, 5.907], [1.256, 3.634, 5.906], [3.774, 3.631, 5.916], [2.516, 1.452, 5.91], [-2.516, 5.814, 5.911], [5.033, 1.451, 5.912], [2.513, 5.812, 5.914], [0.0, 5.817, 5.913], [-1.256, 2.174, 6.417], [2.514, 4.361, 6.427], [-3.78, 6.534, 6.42], [2.524, 0.002, 6.427], [1.253, 2.184, 6.414], [-0.002, 4.362, 6.423], [5.034, 4.36, 6.422], [3.774, 2.171, 6.43], [5.03, 0.002, 6.435], [-1.253, 2.173, 7.954], [2.522, 4.358, 7.969], [1.255, 2.191, 7.947], [3.78, 6.532, 7.958], [5.041, 4.355, 7.96], [-0.001, 4.362, 7.967], [2.521, 0.009, 7.974], [3.777, 2.176, 7.98], [5.033, 0.0, 7.988], [1.253, 0.744, 8.449], [5.05, 2.894, 8.459], [2.514, 2.907, 8.484], [-1.264, 5.095, 8.469], [3.785, 5.075, 8.484], [-0.012, 2.91, 8.485], [6.302, 0.717, 8.485], [1.263, 5.085, 8.491], [3.777, 0.73, 8.554], [1.235, 0.813, 9.806], [2.487, 2.9, 9.853], [5.108, 2.881, 9.849], [6.317, 0.673, 9.862], [-1.302, 5.116, 9.864], [1.27, 5.091, 9.864], [-0.037, 2.916, 9.892], [3.793, 5.049, 9.898], [3.779, 0.741, 9.969], [3.771, 3.399, 11.207], [-2.58, 6.106, 11.214], [0.062, 4.495, 11.225], [6.283, 1.907, 11.319], [1.39, 2.277, 12.366], [3.784, 0.536, 11.919], [2.647, 5.41, 12.766], [-2.04, 4.418, 13.431], [3.493, 2.451, 14.202], [0.579, 0.574, 14.321], [0.787, 4.236, 14.323], [5.327, 0.399, 14.938], [-1.185, 3.006, 15.775], [3.444, 4.656, 15.646], [-1.21, 6.218, 15.66], [1.606, 2.41, 16.473], [4.434, 1.933, 17.294], [7.245, 0.213, 17.276], [0.596, 5.216, 17.21], [-2.219, 4.64, 17.972], [2.519, 0.743, 18.736], [-0.4, 2.482, 18.694], [2.556, 4.05, 18.782], [5.296, 0.233, 19.562], [-3.16, 6.224, 20.302], [-0.371, 4.584, 20.31], [4.408, 2.978, 20.222], [1.629, 2.348, 20.981]]}}, {"contact_face": "(111)", "contact_strains_percent": [0.6, 0.6], "area_angstrom2": 49.4, "formula": "C180In9Nb30O18", "electron_barrier_eV": 3.56, "hole_barrier_eV": 1.74, "interface_energy_J_per_m2": -3.94, "k_mesh": [4, 4, 1], "largest_force_eV_per_angstrom": 0.345, "relaxation_settled": true, "thickest_mixed_layer_angstrom": 0.0, "contact_atoms": 39, "contact_atoms_over_3.6_angstrom_from_the_semiconductors": 30, "structure_from_the_learned_potential": {"lattice_angstrom": [[7.553, 0.0, 0.0], [-3.777, 6.541, 0.0], [-2.344, 0.411, 38.329]], "species": ["Nb", "Nb", "Nb", "In", "Nb", "In", "Nb", "Nb", "Nb", "Nb", "Nb", "O", "O", "O", "O", "O", "O", "O", "O", "O", "C", "C", "C", "C", "C", "C", "C", "C", "C", "C", "C", "C", "C", "C", "C", "C", "C", "C", "C", "C", "C", "C", "C", "C", "C", "C", "C", "C", "C", "C", "C", "C", "C", "C", "C", "C", "C", "C", "C", "C", "C", "C", "C", "C", "C", "C", "C", "C", "C", "C", "C", "C", "C", "C", "C", "C", "C", "C", "C", "C", "C", "C", "C", "C", "C", "C", "C", "C", "C", "C", "C", "C", "C", "C", "C", "C", "C", "C", "C", "C", "C", "C", "C", "C", "C", "C", "C", "C", "C", "C", "C", "C", "C", "C", "C", "C", "C", "C", "C", "C", "C", "C", "C", "C", "C", "C", "C", "C", "C", "C", "C", "C", "C", "C", "C", "C", "C", "C", "C", "C", "C", "C", "C", "C", "C", "C", "C", "C", "C", "C", "C", "C", "C", "C", "C", "C", "C", "C", "C", "C", "C", "C", "C", "C", "C", "C", "C", "C", "C", "C", "C", "C", "C", "C", "C", "C", "C", "C", "C", "C", "C", "C", "C", "C", "C", "C", "C", "C", "C", "C", "C", "C", "C", "C", "C", "C", "C", "C", "C", "C", "O", "O", "O", "O", "O", "O", "O", "O", "O", "Nb", "Nb", "Nb", "Nb", "In", "Nb", "Nb", "In", "Nb", "Nb", "Nb", "In", "Nb", "Nb", "Nb", "In", "Nb", "Nb", "Nb", "In", "Nb", "Nb", "Nb", "In", "Nb", "Nb", "Nb", "In"], "cartesian_positions_angstrom": [[3.005, 0.941, -16.636], [2.171, 5.545, -16.512], [-0.872, 3.814, -16.303], [0.155, 1.056, -15.401], [2.175, 3.35, -15.205], [0.08, 5.815, -14.645], [5.113, 1.684, -13.473], [-2.416, 5.402, -13.374], [2.414, 1.503, -13.329], [-0.042, 3.17, -13.288], [2.507, 5.598, -13.241], [-3.736, 6.483, -11.977], [-1.28, 6.529, -11.959], [5.072, 0.064, -11.965], [3.766, 2.182, -11.948], [-1.223, 2.202, -11.932], [1.217, 2.214, -11.911], [5.029, 4.297, -11.877], [0.018, 4.444, -11.885], [2.511, 4.328, -11.869], [-3.766, 6.522, -10.547], [5.048, 0.023, -10.552], [-1.266, 6.542, -10.543], [3.776, 2.179, -10.542], [-1.252, 2.184, -10.524], [1.25, 2.189, -10.513], [5.036, 4.352, -10.501], [0.008, 4.381, -10.512], [2.512, 4.361, -10.499], [3.778, 0.727, -10.034], [1.256, 0.724, -10.025], [6.304, 0.727, -10.028], [5.035, 2.903, -10.011], [1.262, 5.106, -10.001], [0.0, 2.917, -10.005], [-1.259, 5.094, -10.002], [2.517, 2.909, -10.004], [3.777, 5.083, -9.993], [3.778, 0.724, -8.48], [1.257, 0.73, -8.479], [6.3, 0.727, -8.478], [1.26, 5.104, -8.465], [0.001, 2.909, -8.47], [5.036, 2.906, -8.473], [-1.262, 5.092, -8.466], [2.515, 2.902, -8.468], [3.783, 5.09, -8.461], [2.519, 1.45, -7.956], [1.259, 3.641, -7.957], [0.0, 1.455, -7.956], [2.524, 5.82, -7.952], [5.036, 1.455, -7.963], [-1.256, 3.634, -7.954], [-2.515, 5.824, -7.951], [3.774, 3.631, -7.958], [-0.003, 5.818, -7.952], [-0.002, 1.456, -6.416], [2.519, 1.453, -6.415], [1.259, 3.636, -6.418], [2.519, 5.817, -6.413], [-1.26, 3.634, -6.415], [5.035, 1.45, -6.42], [-2.519, 5.815, -6.414], [3.774, 3.636, -6.421], [-0.001, 5.82, -6.414], [0.0, 4.364, -5.909], [1.258, 2.182, -5.907], [3.779, 2.183, -5.909], [1.26, 6.542, -5.903], [-1.262, 2.18, -5.906], [5.034, 4.36, -5.907], [2.516, 0.001, -5.904], [3.778, 6.545, -5.903], [2.517, 4.361, -5.906], [2.515, 0.001, -4.364], [0.0, 4.361, -4.366], [-2.517, 4.362, -4.366], [-1.262, 2.182, -4.366], [2.516, 4.362, -4.366], [5.036, 0.003, -4.362], [-0.001, -0.0, -4.362], [1.259, 2.182, -4.364], [3.777, 2.179, -4.367], [5.033, 2.909, -3.852], [3.776, 5.086, -3.851], [6.295, 0.729, -3.852], [-0.001, 2.908, -3.854], [-1.258, 5.089, -3.853], [1.258, 0.728, -3.854], [2.52, 2.909, -3.851], [1.258, 5.09, -3.852], [3.774, 0.726, -3.853], [5.036, 2.907, -2.313], [3.777, 5.088, -2.313], [6.294, 0.727, -2.313], [0.0, 2.907, -2.313], [-1.259, 5.088, -2.313], [1.259, 0.727, -2.313], [2.518, 2.907, -2.313], [1.259, 5.088, -2.313], [3.777, 0.727, -2.313], [-1.259, 3.634, -1.799], [-2.518, 5.814, -1.799], [0.0, 1.454, -1.799], [1.259, 3.634, -1.799], [0.0, 5.814, -1.799], [2.518, 1.454, -1.799], [3.777, 3.634, -1.799], [2.518, 5.814, -1.799], [5.036, 1.454, -1.799], [-1.259, 3.634, -0.257], [-2.518, 5.814, -0.257], [0.0, 1.454, -0.257], [1.259, 3.634, -0.257], [0.0, 5.814, -0.257], [2.518, 1.454, -0.257], [3.777, 3.634, -0.257], [2.518, 5.814, -0.257], [5.036, 1.454, -0.257], [0.0, 4.361, 0.257], [-1.259, 6.541, 0.257], [1.259, 2.18, 0.257], [2.518, 4.361, 0.257], [1.259, 6.541, 0.257], [3.777, 2.18, 0.257], [5.036, 4.361, 0.257], [0.0, 0.0, 0.257], [-1.259, 2.18, 0.257], [0.0, 4.361, 1.799], [-1.259, 6.541, 1.799], [1.259, 2.18, 1.799], [2.518, 4.361, 1.799], [1.259, 6.541, 1.799], [3.777, 2.18, 1.799], [5.036, 4.361, 1.799], [0.0, 0.0, 1.799], [-1.259, 2.18, 1.799], [1.259, 5.088, 2.313], [3.777, 0.727, 2.313], [2.518, 2.907, 2.313], [3.777, 5.088, 2.313], [6.294, 0.727, 2.313], [5.036, 2.907, 2.313], [-1.259, 5.088, 2.313], [1.259, 0.727, 2.313], [0.0, 2.907, 2.313], [1.26, 5.09, 3.854], [3.781, 0.722, 3.852], [2.518, 2.909, 3.855], [3.78, 5.089, 3.85], [6.297, 0.73, 3.847], [5.042, 2.91, 3.852], [-1.257, 5.086, 3.857], [1.264, 0.729, 3.851], [0.001, 2.911, 3.852], [2.523, 1.454, 4.373], [-1.255, 3.635, 4.36], [5.038, 1.456, 4.364], [1.258, 3.633, 4.366], [0.005, 1.457, 4.364], [3.782, 3.633, 4.365], [2.522, 5.819, 4.364], [-0.002, 5.81, 4.369], [-2.514, 5.816, 4.362], [5.039, 1.459, 5.901], [-1.255, 3.637, 5.895], [3.779, 3.633, 5.903], [1.264, 3.632, 5.906], [2.523, 5.817, 5.907], [0.008, 1.457, 5.908], [2.518, 1.455, 5.913], [0.002, 5.813, 5.911], [-2.513, 5.819, 5.904], [1.261, 6.545, 6.412], [-1.254, 2.187, 6.413], [2.52, 4.363, 6.411], [-2.514, 4.363, 6.409], [3.779, 2.178, 6.415], [1.263, 2.178, 6.434], [0.004, 4.356, 6.417], [-3.766, 6.547, 6.425], [-1.26, 6.548, 6.429], [2.524, 4.359, 7.939], [6.302, 2.182, 7.946], [5.038, 0.003, 7.945], [3.782, 2.181, 7.951], [-2.516, 4.369, 7.947], [0.009, 4.365, 7.957], [1.263, 2.18, 7.989], [0.014, 0.007, 7.976], [2.524, 0.01, 7.984], [5.041, 2.909, 8.448], [3.773, 5.087, 8.461], [2.528, 2.914, 8.476], [1.27, 5.088, 8.455], [6.296, 0.733, 8.457], [-1.252, 5.095, 8.464], [3.795, 0.729, 8.489], [-0.0, 2.913, 8.486], [1.269, 0.728, 8.564], [2.53, 2.936, 9.856], [3.772, 5.074, 9.85], [6.292, 0.764, 9.848], [1.263, 5.086, 9.848], [5.024, 2.902, 9.86], [-1.259, 5.117, 9.854], [3.805, 0.712, 9.887], [-0.019, 2.908, 9.879], [1.273, 0.722, 9.978], [2.51, 5.863, 11.07], [-1.209, 3.736, 11.131], [3.637, 2.136, 11.183], [1.159, 0.567, 11.905], [1.406, 3.558, 12.479], [-0.257, 6.185, 12.856], [4.472, 4.369, 12.986], [5.705, 1.632, 13.324], [2.586, 5.506, 14.244], [2.794, 2.039, 14.312], [-0.433, 3.985, 14.489], [-2.224, 6.138, 15.071], [-0.266, 1.705, 15.862], [4.484, 0.089, 15.779], [4.532, 3.32, 15.795], [1.666, 3.855, 16.551], [3.479, 6.07, 17.364], [2.602, 1.146, 17.354], [-1.202, 4.406, 17.328], [5.403, 1.719, 18.116], [3.549, 3.853, 18.853], [0.658, 2.195, 18.829], [0.706, 5.59, 18.859], [-2.159, 6.01, 19.659], [3.554, 1.693, 20.463], [-1.264, 3.3, 20.503], [6.339, 0.1, 20.382], [1.7, 3.906, 21.017]]}, "structure_relaxed_in_r2scan": {"lattice_angstrom": [[7.553, 0.0, 0.0], [-3.777, 6.541, 0.0], [-2.352, 0.426, 38.308]], "species": ["Nb", "Nb", "Nb", "In", "Nb", "In", "Nb", "Nb", "Nb", "Nb", "Nb", "O", "O", "O", "O", "O", "O", "O", "O", "O", "C", "C", "C", "C", "C", "C", "C", "C", "C", "C", "C", "C", "C", "C", "C", "C", "C", "C", "C", "C", "C", "C", "C", "C", "C", "C", "C", "C", "C", "C", "C", "C", "C", "C", "C", "C", "C", "C", "C", "C", "C", "C", "C", "C", "C", "C", "C", "C", "C", "C", "C", "C", "C", "C", "C", "C", "C", "C", "C", "C", "C", "C", "C", "C", "C", "C", "C", "C", "C", "C", "C", "C", "C", "C", "C", "C", "C", "C", "C", "C", "C", "C", "C", "C", "C", "C", "C", "C", "C", "C", "C", "C", "C", "C", "C", "C", "C", "C", "C", "C", "C", "C", "C", "C", "C", "C", "C", "C", "C", "C", "C", "C", "C", "C", "C", "C", "C", "C", "C", "C", "C", "C", "C", "C", "C", "C", "C", "C", "C", "C", "C", "C", "C", "C", "C", "C", "C", "C", "C", "C", "C", "C", "C", "C", "C", "C", "C", "C", "C", "C", "C", "C", "C", "C", "C", "C", "C", "C", "C", "C", "C", "C", "C", "C", "C", "C", "C", "C", "C", "C", "C", "C", "C", "C", "C", "C", "C", "C", "C", "C", "O", "O", "O", "O", "O", "O", "O", "O", "O", "Nb", "Nb", "Nb", "Nb", "In", "Nb", "Nb", "In", "Nb", "Nb", "Nb", "In", "Nb", "Nb", "Nb", "In", "Nb", "Nb", "Nb", "In", "Nb", "Nb", "Nb", "In", "Nb", "Nb", "Nb", "In"], "cartesian_positions_angstrom": [[2.967, 0.858, -16.589], [2.195, 5.474, -16.546], [-0.873, 3.789, -16.302], [0.154, 1.024, -15.393], [2.161, 3.297, -15.201], [0.128, 5.766, -14.644], [5.115, 1.681, -13.476], [-2.361, 5.388, -13.379], [2.409, 1.516, -13.343], [-0.02, 3.123, -13.278], [2.535, 5.625, -13.255], [-3.718, 6.498, -11.972], [-1.254, 6.512, -11.972], [5.06, 0.061, -11.972], [3.77, 2.21, -11.959], [-1.224, 2.199, -11.927], [1.205, 2.205, -11.905], [5.026, 4.274, -11.883], [-0.002, 4.438, -11.9], [2.505, 4.324, -11.887], [-3.764, 6.524, -10.563], [5.045, 0.022, -10.569], [-1.266, 6.538, -10.566], [3.777, 2.179, -10.561], [-1.257, 2.186, -10.531], [1.25, 2.188, -10.518], [5.033, 4.348, -10.516], [-0.001, 4.377, -10.528], [2.508, 4.355, -10.521], [3.774, 0.728, -10.049], [1.258, 0.725, -10.032], [6.306, 0.725, -10.04], [5.032, 2.9, -10.012], [1.259, 5.102, -10.022], [-0.004, 2.916, -10.016], [-1.263, 5.092, -10.018], [2.518, 2.903, -10.017], [3.773, 5.083, -10.012], [3.779, 0.721, -8.491], [1.259, 0.727, -8.481], [6.296, 0.725, -8.487], [1.257, 5.102, -8.48], [-0.002, 2.912, -8.48], [5.038, 2.907, -8.472], [-1.264, 5.09, -8.478], [2.513, 2.904, -8.477], [3.777, 5.088, -8.473], [2.523, 1.451, -7.969], [1.255, 3.642, -7.966], [-0.002, 1.455, -7.97], [2.52, 5.817, -7.964], [5.035, 1.454, -7.97], [-1.256, 3.636, -7.956], [-2.519, 5.818, -7.962], [3.773, 3.63, -7.967], [-0.006, 5.814, -7.963], [-0.002, 1.454, -6.428], [2.519, 1.454, -6.425], [1.261, 3.635, -6.424], [2.521, 5.817, -6.424], [-1.261, 3.635, -6.416], [5.036, 1.449, -6.426], [-2.52, 5.815, -6.422], [3.774, 3.637, -6.428], [-0.001, 5.821, -6.423], [0.002, 4.365, -5.913], [1.258, 2.18, -5.912], [3.779, 2.183, -5.915], [1.261, 6.539, -5.906], [-1.261, 2.178, -5.908], [5.031, 4.361, -5.906], [2.515, 0.002, -5.909], [3.777, 6.544, -5.906], [2.517, 4.364, -5.907], [2.515, 0.003, -4.369], [-0.001, 4.358, -4.371], [-2.515, 4.363, -4.366], [-1.261, 2.183, -4.366], [2.514, 4.363, -4.365], [5.038, 0.002, -4.366], [0.0, -0.002, -4.365], [1.261, 2.183, -4.37], [3.776, 2.177, -4.373], [5.031, 2.908, -3.856], [3.776, 5.086, -3.854], [6.297, 0.729, -3.854], [0.001, 2.905, -3.854], [-1.256, 5.091, -3.855], [1.257, 0.73, -3.855], [2.52, 2.907, -3.856], [1.254, 5.089, -3.854], [3.776, 0.726, -3.855], [5.036, 2.907, -2.313], [3.777, 5.088, -2.313], [6.294, 0.727, -2.313], [0.0, 2.907, -2.313], [-1.259, 5.088, -2.313], [1.259, 0.727, -2.313], [2.518, 2.907, -2.313], [1.259, 5.088, -2.313], [3.777, 0.727, -2.313], [-1.259, 3.634, -1.799], [-2.518, 5.814, -1.799], [0.0, 1.454, -1.799], [1.259, 3.634, -1.799], [0.0, 5.814, -1.799], [2.518, 1.454, -1.799], [3.777, 3.634, -1.799], [2.518, 5.814, -1.799], [5.036, 1.454, -1.799], [-1.259, 3.634, -0.257], [-2.518, 5.814, -0.257], [0.0, 1.454, -0.257], [1.259, 3.634, -0.257], [0.0, 5.814, -0.257], [2.518, 1.454, -0.257], [3.777, 3.634, -0.257], [2.518, 5.814, -0.257], [5.036, 1.454, -0.257], [0.0, 4.361, 0.257], [-1.259, 6.541, 0.257], [1.259, 2.18, 0.257], [2.518, 4.361, 0.257], [1.259, 6.541, 0.257], [3.777, 2.18, 0.257], [5.036, 4.361, 0.257], [0.0, 0.0, 0.257], [-1.259, 2.18, 0.257], [0.0, 4.361, 1.799], [-1.259, 6.541, 1.799], [1.259, 2.18, 1.799], [2.518, 4.361, 1.799], [1.259, 6.541, 1.799], [3.777, 2.18, 1.799], [5.036, 4.361, 1.799], [0.0, 0.0, 1.799], [-1.259, 2.18, 1.799], [1.259, 5.088, 2.313], [3.777, 0.727, 2.313], [2.518, 2.907, 2.313], [3.777, 5.088, 2.313], [6.294, 0.727, 2.313], [5.036, 2.907, 2.313], [-1.259, 5.088, 2.313], [1.259, 0.727, 2.313], [0.0, 2.907, 2.313], [1.264, 5.092, 3.856], [3.778, 0.722, 3.855], [2.516, 2.91, 3.856], [3.775, 5.086, 3.856], [6.294, 0.734, 3.857], [5.035, 2.908, 3.852], [-1.262, 5.092, 3.852], [1.266, 0.731, 3.855], [0.002, 2.907, 3.855], [2.523, 1.457, 4.367], [-1.258, 3.638, 4.366], [5.032, 1.457, 4.369], [1.258, 3.639, 4.369], [0.006, 1.454, 4.369], [3.777, 3.634, 4.37], [2.522, 5.822, 4.37], [-0.0, 5.81, 4.371], [-2.52, 5.82, 4.369], [5.036, 1.463, 5.906], [-1.254, 3.641, 5.907], [3.78, 3.641, 5.909], [1.259, 3.643, 5.911], [2.524, 5.82, 5.91], [0.006, 1.462, 5.91], [2.52, 1.454, 5.91], [0.004, 5.82, 5.912], [-2.52, 5.824, 5.911], [1.263, 6.548, 6.416], [-1.255, 2.188, 6.415], [2.521, 4.366, 6.427], [-2.513, 4.372, 6.421], [3.775, 2.187, 6.423], [1.264, 2.187, 6.424], [0.001, 4.369, 6.431], [-3.773, 6.554, 6.432], [-1.26, 6.544, 6.431], [2.521, 4.365, 7.97], [6.299, 2.189, 7.951], [5.041, 0.007, 7.952], [3.777, 2.185, 7.96], [-2.517, 4.368, 7.968], [0.003, 4.371, 7.978], [1.259, 2.186, 7.978], [0.005, 0.011, 7.979], [2.519, 0.007, 7.982], [5.037, 2.909, 8.452], [3.773, 5.1, 8.492], [2.518, 2.91, 8.494], [1.267, 5.097, 8.485], [6.297, 0.74, 8.468], [-1.258, 5.097, 8.491], [3.787, 0.728, 8.481], [0.001, 2.916, 8.49], [1.264, 0.739, 8.53], [2.512, 2.917, 9.874], [3.776, 5.118, 9.879], [6.312, 0.801, 9.848], [1.258, 5.09, 9.872], [5.031, 2.895, 9.852], [-1.272, 5.133, 9.885], [3.804, 0.689, 9.858], [0.006, 2.923, 9.876], [1.268, 0.764, 9.922], [2.485, 5.922, 11.097], [-1.218, 3.691, 11.127], [3.685, 2.095, 11.167], [1.197, 0.335, 11.782], [1.434, 3.478, 12.428], [-0.222, 6.11, 12.838], [4.466, 4.259, 13.014], [5.69, 1.563, 13.377], [2.581, 5.405, 14.309], [2.795, 1.989, 14.328], [-0.379, 3.92, 14.494], [-2.211, 6.076, 15.083], [-0.274, 1.676, 15.916], [4.47, 0.022, 15.767], [4.487, 3.275, 15.772], [1.661, 3.797, 16.579], [3.45, 6.046, 17.347], [2.593, 1.073, 17.397], [-1.22, 4.316, 17.356], [5.373, 1.652, 18.115], [3.527, 3.75, 18.858], [0.605, 2.146, 18.796], [0.696, 5.545, 18.836], [-2.197, 5.952, 19.658], [3.532, 1.658, 20.457], [-1.26, 3.257, 20.473], [6.32, 0.008, 20.365], [1.682, 3.824, 21.01]]}}], "run_times": ["structure search with the learned potential PET-MAD, 2 runs (237 atoms): 1,518 to 1,520 s each on 16 vCPUs (AMD EPYC).", "r²SCAN relaxation in our DFT code, 2 runs (237 atoms): 223 to 428 s each on 16 vCPUs (Intel Xeon).", "r²SCAN single point in our DFT code, 2 runs (237 atoms): 1,223 to 1,350 s each on 16 vCPUs (Intel Xeon)."]}